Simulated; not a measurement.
{"formula": "ZrTa", "space_group": "P4/nmm", "property": "orbital make-up of the electronic states", "method": {"name": "r²SCAN, with Löwdin's projections of the states", "program": "our DFT code", "known_error": "In our tests on 61 crystals, our DFT code and VASP agreed within 0.05 eV on a centre and 1 point on a share nine times in ten, but another choice of orbitals often changes a share by 10 to 60% of itself, and typically moves a centre by 0.1 eV, or by 0.3 for an early metal's d and 0.7 for a metal's p."}, "notes": ["Our DFT code projects the states on free atoms' orbitals, made orthogonal by Löwdin's method, and our own script averages over energy, so counts and shares are approximate.", "A shell's centre is the mean energy of the middle 80% of its filled states, over all its element's atoms, and its marks are the means around their 10% and 90% points. Its count includes its share of the bonds, so a formally empty shell has one too.", "Energies are from the Fermi level, and states are counted down to −17 eV. A shell may have gaps between its marks, so its centre is a mean and needn't be a level. Weight in a distant band can pull a mark far out, and the centre too.", "Densities of states are of both spins, and are converged to about 5%, except beside narrow peaks and in dips. Those at the Fermi level are averaged over about 0.1 eV, so beside a steep edge they take in its tail.", "The rest of the states lies in shells that aren't named, such as most elements' outer s, or in no orbital, as between the atoms. Most metals' empty p shells aren't projected on, so their neighbours' counts and shares take in part of that weight.", "These states are calculated without spin–orbit coupling, which would split Ta 5d."], "values": {"filled_shells": {"Zr 4d": {"electrons_per_atom": 3.1, "centre_eV": -1.4, "lower_mark_eV": -3.1, "upper_mark_eV": -0.3}, "Ta 5d": {"electrons_per_atom": 4.0, "centre_eV": -1.69, "lower_mark_eV": -3.4, "upper_mark_eV": -0.4}}, "states_at_the_fermi_level_per_eV_per_atom": 1.23, "mean_states_per_eV_per_atom_in_ranges_from_the_fermi_level": {"−1.5 to 0 eV": 1.42, "−0.3 to 0 eV": 1.21, "0 to 0.3 eV": 1.27, "0 to 1.5 eV": 0.92}, "shares_at_the_fermi_level_percent": {"Zr 4d": 50, "Ta 5d": 35, "the rest": 14}, "states_at_the_fermi_level_per_eV_per_atom_of_its_element": {"Zr 4d": 1.24, "Ta 5d": 0.87}}, "structure": {"origin_choice": 2, "cell": {"a": 3.377, "c": 7.219}, "sites": [["Zr", "2c", 0.25, 0.25, 0.1456], ["Ta", "2c", 0.25, 0.25, 0.5994]], "relaxed_in": "r²SCAN", "starting_structure": "a calculated one from the Alexandria database"}, "ground_state": {"method": "r²SCAN", "program": "our DFT code", "energy_above_hull_meV_per_atom": 101, "magnetic_order": "none"}, "notes_on_the_results": {"notes": ["Within 1.5 eV of the Fermi level the density of states, per eV and atom and averaged over about 0.1 eV, is highest (1.77) at −1.05 eV. It stays above half of that from −1.48 to +0.83 eV. Within 1.5 eV of the Fermi level it is lowest (0.48) at +1.25 eV."]}, "run_times": {"this_property": ["Our DFT code, r²SCAN single point with density of states (4 atoms, 605 k-points, 3,249-point k-mesh for the density of states): 19 s on 4 vCPUs (AMD EPYC)."]}}